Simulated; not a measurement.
{"formula": "Cu3Al", "space_group": "Fm-3m", "property": "dilute substitutional solute", "of": {"solute": "Ca"}, "method": {"name": "r²SCAN supercell, relaxed in a fixed cell and corrected for its strain", "program": "dft", "known_error": "In pure non-magnetic metals, plain r²SCAN missed 22 measured heats of solution by 0.13 eV on average and up to 0.5, 32 changes of volume by 0.6 Å³ and up to 3.8, with transition metals' the worst, and 18 bindings with a vacancy by 0.07 eV and up to 0.2, and all three heats at saturation were 0.3 to 0.7 eV too high; no compound was checked."}, "notes": ["One atom of Ca took the place of one of Al or Cu in a supercell of 64 atoms that repeats every 10.0 Å, and the atoms were relaxed in the fixed cell. Each of three unlike sites was calculated.", "No site between the atoms was calculated. Each relaxation kept its starting symmetry, so a lower form with less would have been missed. Zero-point motion and the entropy of vibrations are left out.", "An element's sites are numbered in the order in which the structure lists them.", "The remaining notes are on the crystal's structure and ground state.", "A real form can lie above another if it is made at high pressure or temperature. DFT can also misrank two forms, as r²SCAN puts rutile above anatase, and hcp Co above bcc."], "caution": "Some of these results are doubtful; see the notes after them.", "values": {"replaces": "Al", "heat_of_solution_from_its_element_eV": 1.44, "chemical_potential_of_the_replaced_atom_for_that_heat_from_its_element_eV": -0.61, "heat_of_solution_at_saturation_eV": 2.12, "change_of_volume_Å3_per_solute_atom": 12.6}, "structure": {"cell": {"a": 5.782}, "sites": [["Cu", "4a", 0, 0, 0], ["Cu", "8c", 0.25, 0.25, 0.25], ["Al", "4b", 0.5, 0.5, 0.5]], "relaxed_in": "r²SCAN", "starting_structure": "a calculated one from the Materials Project"}, "ground_state": {"method": "r²SCAN", "program": "dft", "energy_above_hull_meV_per_atom": 17, "magnetic_order": "none"}, "notes_on_the_results": {"notes": ["Its heat of solution on Al is 1.44 eV, counted from fcc Ca (space group Fm-3m). That is for the growth of the host that favours the solute most, with a chemical potential, counted from the element at 0 K, of −0.61 eV for Al, in equilibrium with solid Cu₁₀Al₃ (structure by analogy). It would be 1.93 eV on Cu1 and 2.42 eV on Cu2, in the growth that favours each. At saturation the heat on Al is 2.12 eV, with chemical potentials, counted from the elements at 0 K, of −0.68 eV for Ca and −0.61 eV for Al, in equilibrium with solid Cu₁₀Al₃ (structure by analogy) and solid CaCu₆Al₅ (structure by analogy). That heat depends on how stable solid Cu₁₀Al₃ and solid CaCu₆Al₅ really are, for which only a predicted structure was used. The higher that is, the less dissolves.", "Relaxing moves the nearest atoms: 14 Cu by 0.09 Å outwards on average. By the cell's stress and the host's bulk modulus, each atom of Ca would swell the crystal by 12.6 Å³, or 105% of a mean atom's volume. For the fixed cell's strain, 0.06 eV has been taken off its energy there. For so large a misfit, larger cells changed the heats by up to 0.2 eV in our tests. No moment was put on the solute.", "The remaining notes are on the crystal's structure and ground state.", "The crystal lies 17 meV per atom above another structure of this formula, one from the Materials Project in space group Pmmn."]}, "run_times": {"this_property": ["Choice of a supercell: 2 s on 16 vCPUs (Intel Xeon).", "r²SCAN single point, 4 runs: from 6 s (4 atoms, 3,456 k-points) to 3.3 min (64 atoms, 3×3×3 k-mesh, spin-polarised) on 4 vCPUs, summing to 3.6 min.", "r²SCAN single point, 5 runs (64 atoms): from 27 s (3×3×3 k-mesh, spin-polarised) to 1.8 min (6×6×6 k-mesh) on 16 vCPUs, summing to 4.9 min.", "r²SCAN relaxation in a fixed cell, 5 runs (64 atoms, 3×3×3 k-mesh): from 24 s (5 steps) to 50 s (4 steps) on 16 vCPUs (AMD EPYC), summing to 2.8 min.", "r²SCAN relaxation in a fixed cell (64 atoms, 3×3×3 k-mesh, 5 steps): 4 s on one H100 GPU.", "Together these used 2.3 vCPU-hours and 4 s of an H100.", "Its runs, timed or not, include those on the perfect crystal, but not any shared ones behind its elements' energies and its competing phases."]}}